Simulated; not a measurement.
{"fragment": "CCHCHCHC", "formula": "C5H3", "face": "Ir(111)", "about": "Part of a network of reactions for the thermal atomic layer deposition of Ir on itself. The slab was cut from the crystal at rev-vdW-DF2's lattice (a = 3.859 Å), and is 11.1 Å thick, with its lowest 67% of atoms held. In rev-vdW-DF2's tests of this slab with Cl, CO and an adatom, a finer k-mesh than the energies' moved an energy of adsorption by up to 0.02 eV (1.0%), a wider cell (where the site was the same) by 0.05 eV (2.3%), and more held layers by 0.06 eV (2.9%), where the percentages are of those energies' mean size.", "method": "Plane-wave PAW DFT. rev-vdW-DF2 made the structures and vibrations, from starts that learned potentials proposed, and r²SCAN+rVV10, optB88-vdW and RPBE are single points on those structures. optB88-vdW is close kin to rev-vdW-DF2, so their agreement shows little, and RPBE has no dispersion, so it binds large fragments too weakly. A star marks what is adsorbed. Each fragment is alone in its cell on a clean face, where a film that grows is crowded and rough. Energies are electronic, with no zero-point energy unless they say so. The slab is Ir96, with its lowest 64 atoms held, in a cell of 1.03 nm² by 27.5 Å, with a dipole correction. Its k-mesh is 2×2 shifted for structures and 3×3 shifted for energies, which are extrapolated from a Gaussian smearing of 0.2 eV. Each energy had a search for lower electronic states. rev-vdW-DF2's also tested for a magnet, and the other methods have spin only where it found one. Free molecules and solids were relaxed in rev-vdW-DF2 too, in cells and meshes of their own, and each method has one cutoff for them and the slab. Atoms count as bonded within 1.22 times the sum of their covalent radii plus 0.1 Å, and hollows of different stacking aren't told apart. Wavenumbers are with the slab held still, so by the reduced mass the stretch of a bond to one of its atoms is too low, by up to about half where that atom is much the lighter.", "search": "The learned potential PET-MAD relaxed 64 starts, which were made by docking it at random sites. It then tried 32 changes to the lowest. Another learned potential relaxed 96 more starts. DFT relaxed 4 of the proposed structures.", "known_errors": ["Against 9 binding energies of H, O and small molecules on Ru, Rh and Ir, derived from measurements, the mean absolute error was 0.33 eV (29% of the mean size) in rev-vdW-DF2, 0.49 (43%) in r²SCAN+rVV10, 0.33 (29%) in optB88-vdW and 0.29 (25%) in RPBE. In rev-vdW-DF2, all of them were too strong. RPBE's error is mostly that of NH₃ and two alkanes, which it binds too weakly or not at all. In rev-vdW-DF2, 7 differences between them of over 0.2 eV (0.61 on average) were 25% off, and 100% had the right sign. So rev-vdW-DF2 missed our pass mark (0.2 eV and 25%, with differences under 50% off and 85% right in sign). Trends between faces are barely tested. No measured case had a halogen, a precursor or a large ligand, or was on Mo or a compound.", "A random 75 early fragments were searched again, about three times as hard and from another seed. In rev-vdW-DF2 that found a state over 0.1 eV lower (3% of a mean formation energy) in 6 of them, by at most 0.8 eV. The larger ones among them had had about 50 to 65 starts on PET-MAD, where later ones have 112."], "first_starts_that_became_something_else_on_PET-MAD": {"cyclo[CCCHCHCH]*": 5}, "formation_energy_eV": {"reaction": "5 CH4(g) → CCHCHCHC* + 8.5 H2(g)", "rev-vdW-DF2": 4.33, "r²SCAN+rVV10": 4.77, "optB88-vdW": 4.48, "RPBE": 6.04, "range": "1.71 eV, 35% of their mean size (0.44 eV without RPBE)", "signs": "agree"}, "in_rev-vdW-DF2": {"bonded": "C to 3 Ir (×2)", "bonds_to_the_slab_Å": {"C1–Ir(s)": [2.0, 2.0, 2.1], "C8–Ir(s)": [1.99, 2.0, 2.1]}, "own_bonds_Å": {"C1–C2": 1.42, "C2–H3": 1.09, "C2–C4": 1.41, "C4–H5": 1.09, "C4–C6": 1.41, "C6–H7": 1.09, "C6–C8": 1.42}, "bader_charge_e": -0.59, "bader_charges_e": {"C1": -0.38, "C2": -0.02, "H3": 0.07, "C4": 0.01, "H5": 0.05, "C6": -0.03, "H7": 0.07, "C8": -0.38}, "work_function_eV": {"clean": 5.75, "with_it": 4.92}, "d_band_centre_of_the_bonded_atoms_when_clean_eV": -2.13, "largest_move_of_a_slab_atom_Å": 0.13, "wavenumbers_cm-1": "54 160 218 325 375 414 484 525 533 627 711 832 847 910 988 1128 1186 1206 1322 1417 1425 3066 3072 3090", "poses_and_their_eV_above_it_on_the_structures_mesh": [["C to 3 Ir (×2)", 0.0], ["C to 3 Ir (×2)", 0.1], ["C to 3 Ir (×2)", 0.23]], "structure_Å": "C1 0.00 0.00 1.30; C2 -0.65 -0.54 2.45; H3 -1.37 0.08 2.98; C4 -0.35 -1.81 2.98; H5 -0.91 -2.14 3.85; C6 0.58 -2.72 2.43; H7 0.76 -3.67 2.95; C8 1.41 -2.42 1.31; Ir(s) 1.40 -0.80 0.12; Ir(s) -0.02 1.59 0.10; Ir(s) -1.47 -0.83 0.06; Ir(s) 2.77 -3.22 0.10; Ir(s) -0.07 -3.25 0.07"}, "run_times": ["a search for a fragment's poses with the learned potential PET-MAD (104 atoms): 432 s on 16 vCPUs (AMD EPYC).", "relaxations with a learned potential, and not DFT (104 atoms): 16 s on one shared H100.", "rev-vdW-DF2 relaxation of a slab, 5 runs (96 to 104 atoms): 58 to 244 s each on 16 vCPUs (AMD EPYC).", "rev-vdW-DF2 single point on a slab, with a search for lower electronic states, 3 runs (96 to 104 atoms): 30 to 457 s each on 16 vCPUs (AMD EPYC).", "r²SCAN+rVV10 single point on a slab, with a search for lower electronic states, 2 runs (96 to 104 atoms): 206 to 246 s each on 16 vCPUs (AMD EPYC).", "optB88-vdW single point on a slab, with a search for lower electronic states, 2 runs (96 to 104 atoms): 52 to 64 s each on 16 vCPUs (AMD EPYC).", "RPBE single point on a slab, with a search for lower electronic states, 2 runs (96 to 104 atoms): 39 to 53 s each on 16 vCPUs (AMD EPYC).", "rev-vdW-DF2 force constants of an adsorbate by finite differences in the DFT code, 2 runs (104 atoms): 538 to 615 s each on 16 vCPUs (AMD EPYC)."]}